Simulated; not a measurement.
{"formula": "HgWCl4", "space_group": "P-1", "property": "band gap", "method": {"name": "HSE06, without phonons or spin–orbit coupling", "program": "dft", "known_error": "In our one test on a magnet of a 4d or 5d metal HSE06's gap was about 2 eV wider than the measured one, and in 44 magnetic insulators of 3d metals it missed by 0.7 eV on average."}, "notes": ["Whether the gap is direct is judged in the zone of the magnetic cell, which is twice as large as the crystal's primitive cell and folds its bands.", "Spin–orbit coupling, which is left out, may change this gap.", "An atomic sphere holds only a third to three quarters of a 4d or 5d ion's spin.", "The remaining notes are on the crystal's structure and ground state.", "The magnetic orders were compared without spin–orbit coupling, which is strong on W, and can change which is lowest.", "r²SCAN+U+rVV10 can choose the wrong magnetic order, or give one to a crystal that really has none."], "caution": "The crystal's structure or ground state is in some doubt; see the notes after the results.", "structure": {"cell": {"a": 6.193, "b": 6.221, "c": 7.966, "alpha": 81.81, "beta": 75.12, "gamma": 81.66}, "sites": [["Hg", "2i", 0.1228, 0.1205, 0.0452], ["W", "2i", 0.2789, 0.5579, 0.3874], ["Cl", "2i", 0.0989, 0.2327, 0.5505], ["Cl", "2i", 0.2241, 0.4747, 0.1104], ["Cl", "2i", 0.3452, 0.6557, 0.6595], ["Cl", "2i", 0.4401, 0.8858, 0.229]], "relaxed_in": "r²SCAN+U+rVV10 (U = 3 eV on W)", "starting_structure": "a calculated one from the Alexandria database"}, "values": {"band_gap_eV": 2.25, "gap_type": "indirect", "least_direct_gap_eV": 2.3, "band_gap_with_spin_orbit_eV": null, "sizes_of_the_largest_moments_within_atomic_spheres_μB": {"W": 1.78}}, "ground_state": {"method": "r²SCAN+U+rVV10", "program": "dft", "energy_above_hull_meV_per_atom": 16, "band_gap_eV": 2.41, "band_gap_with_spin_orbit_eV": 2.38, "magnetic_order": "antiferromagnetic"}, "notes_on_the_results": {"notes": ["HSE06 with spin–orbit coupling isn't set up here for magnets. The change that the coupling makes in r²SCAN+U+rVV10 would leave a gap of 2.22 eV, but what it does to this partly filled shell there needn't hold in HSE06.", "The remaining notes are on the crystal's structure and ground state.", "The crystal's relaxation began in space group C2/c with 12 atoms in the primitive cell, and didn't keep that symmetry.", "Against the structure on which the magnetic orders were first compared, the lowest one's relaxation strains the crystal by up to 1.7% and shifts atoms by up to 0.05 Å.", "A U works against bonds between atoms of Mo or W, and favours moments in their place. In this crystal, atoms of Mo or W have moments, and their polyhedra share edges or faces. Not all such neighbours really bond. But if these do, their moments, their couplings and the gap may be false, and a form with shorter bonds may be more stable.", "The gap in r²SCAN+U+rVV10 may be too narrow, but a U on Mo or W can also open a gap in a crystal that is really a metal."]}, "run_times": {"this_property": ["HSE06 single point with band energies (24 atoms, 18 k-points, bands at 7 k-points, spin-polarised): 32 s on 32 vCPUs (AMD EPYC).", "PBEsol+U single point (24 atoms, 6 k-points, spin-polarised): 7 s on 4 vCPUs (AMD EPYC).", "HSE06 single point (24 atoms, 18 k-points, spin-polarised): 21 s on 32 vCPUs (AMD EPYC).", "Together these used 29 vCPU-minutes."]}}